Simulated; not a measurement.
{"formula": "Ca4PtAu3", "space_group": "Pmm2", "property": "orbital make-up of the electronic states", "method": {"name": "r²SCAN, with Löwdin's projections of the states", "program": "our DFT code", "known_error": "In our tests on 61 crystals, our DFT code and VASP agreed within 0.05 eV on a centre and 1 point on a share nine times in ten, but another choice of orbitals often changes a share by 10 to 60% of itself, and typically moves a centre by 0.1 eV, or by 0.3 for an early metal's d and 0.7 for a metal's p."}, "notes": ["Our DFT code projects the states on free atoms' orbitals, made orthogonal by Löwdin's method, and our own script averages over energy, so counts and shares are approximate.", "A shell's centre is the mean energy of the middle 80% of its filled states, over all its element's atoms, and its marks are the means around their 10% and 90% points. Its count includes its share of the bonds, so a formally empty shell has one too.", "Energies are from the Fermi level, and states are counted down to −12 eV. A shell may have gaps between its marks, so its centre is a mean and needn't be a level. Weight in a distant band can pull a mark far out, and the centre too.", "Densities of states are of both spins, and are converged to about 5%, except beside narrow peaks and in dips. Those at the Fermi level are averaged over about 0.1 eV, so beside a steep edge they take in its tail.", "The empty d shell of Ca is projected on for the shares, and not for the counts.", "The d shell of Ca is wide enough to take in part of the neighbours' states, so its weight at the Fermi level can be too high.", "These states are calculated without spin–orbit coupling, which would split Au 5d and Pt 5d."], "caution": "Some of these results are doubtful; see the notes after them.", "structure": {"cell": {"a": 4, "b": 4.527, "c": 10.865}, "sites": [["Ca", "1a", 0, 0, 0], ["Ca", "1b", 0, 0.5, 0.2936], ["Ca", "1c", 0.5, 0, 0.5197], ["Ca", "1d", 0.5, 0.5, 0.7883], ["Pt", "1a", 0, 0, 0.7292], ["Au", "1b", 0, 0.5, 0.5724], ["Au", "1c", 0.5, 0, 0.2312], ["Au", "1d", 0.5, 0.5, 0.0711]], "relaxed_in": "r²SCAN", "starting_structure": "a calculated one from the Alexandria database"}, "values": {"filled_shells": {"Pt 5d": {"electrons_per_atom": 9.5, "centre_eV": -2.66, "lower_mark_eV": -4.1, "upper_mark_eV": -2.0}, "Au 5d": {"electrons_per_atom": 9.8, "centre_eV": -4.89, "lower_mark_eV": -5.7, "upper_mark_eV": -3.8}}, "states_at_the_fermi_level_per_eV_per_atom": 0.41, "mean_states_per_eV_per_atom_in_ranges_from_the_fermi_level": {"−1.5 to 0 eV": 0.25, "−0.3 to 0 eV": 0.35, "0 to 0.3 eV": 0.53, "0 to 1.5 eV": 0.65}, "shares_at_the_fermi_level_percent": {"Ca 3d": 41, "Pt 5d": 3, "Au 5d": 3, "the rest": 52}, "states_at_the_fermi_level_per_eV_per_atom_of_its_element": {"Ca 3d": 0.34, "Pt 5d": 0.11, "Au 5d": 0.035}}, "ground_state": {"method": "r²SCAN", "program": "our DFT code", "energy_above_hull_meV_per_atom": 4, "magnetic_order": "none"}, "notes_on_the_results": {"notes": ["Within 1.5 eV of the Fermi level the density of states, per eV and atom and averaged over about 0.1 eV, is highest (0.91) at +0.95 eV. Within 1.5 eV of the Fermi level it is lowest (0.071) at the lower end of that range.", "The rest of the states lies in shells that aren't named, such as most elements' outer s, or in no orbital, as between the atoms. At the Fermi level it is so large that the named shells are a poor description. Most metals' empty p shells aren't projected on, so their neighbours' counts and shares take in part of that weight."]}, "run_times": {"this_property": ["Our DFT code, r²SCAN single point with density of states, 2 runs (8 atoms, 288 k-points, 1,530-point k-mesh for the density of states): 44 to 50 s each on 16 vCPUs (AMD EPYC).", "Of these, the runs added for the analysis of the shells (methods run: r²SCAN) used 13 vCPU-minutes.", "Of these, the runs added for the analysis of the Fermi level (methods run: r²SCAN) used 12 vCPU-minutes.", "A calculation may also rest on runs that weren't added for it."]}}